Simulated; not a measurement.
{"formula": "Np2Tc3Si4", "space_group": "P2_1/c", "property": "orbital make-up of the electronic states", "method": {"name": "r²SCAN, with Löwdin's projections of the states", "program": "our DFT code", "known_error": "In our tests on 61 crystals, our DFT code and VASP agreed within 0.05 eV on a centre and 1 point on a share nine times in ten, but another choice of orbitals often changes a share by 10 to 60% of itself, and typically moves a centre by 0.1 eV, or by 0.3 for an early metal's d and 0.7 for a metal's p."}, "notes": ["Our DFT code projects the states on free atoms' orbitals, made orthogonal by Löwdin's method, and our own script averages over energy, so counts and shares are approximate.", "A shell's centre is the mean energy of the middle 80% of its filled states, over all its element's atoms, and its marks are the means around their 10% and 90% points. Its count includes its share of the bonds, so a formally empty shell has one too.", "Energies are from the Fermi level, and states are counted down to −12 eV, or −17 for Np 6d and Si 3p. A shell may have gaps between its marks, so its centre is a mean and needn't be a level. Weight in a distant band can pull a mark far out, and the centre too.", "In reality the 5f states of Np are much changed by spin–orbit coupling and by correlation, which are left out, so their figures are only a rough guide.", "Densities of states are of both spins, and are converged to about 5%, except beside narrow peaks and in dips. Those at the Fermi level are averaged over about 0.1 eV, so beside a steep edge they take in its tail.", "The rest of the states lies in shells that aren't named, such as most elements' outer s, or in no orbital, as between the atoms. Most metals' empty p shells aren't projected on, so their neighbours' counts and shares take in part of that weight.", "The d shell of Np is wide enough to take in part of the neighbours' states, so its weight in the filled states and at the Fermi level can be too high.", "The remaining notes are on the crystal's structure and ground state.", "A partly filled 5f shell has several states in r²SCAN, and a calculation can end in one that is up to 0.1 eV per atom above the lowest, with another gap and another ranking of the magnetic orders. In our tests, r²SCAN's volumes for metals with moments on uranium, plutonium or americium ran from 6% too small to 15% too large.", "The ground state's moments on neptunium are the spins alone, without the orbital moments that spin–orbit coupling brings. The real moments on neptunium, and their order, may be quite different, and in many such metals they vanish.", "DFT can miss strong correlation in the 5f bands of neptunium, so the real states at the Fermi level may be quite different.", "r²SCAN can give a metal moments that are too large, or that the real one lacks, and can choose the wrong order."], "values": {"filled_shells": {"Np 6d": {"electrons_per_atom": 2.8, "centre_eV": -3.26, "lower_mark_eV": -8.3, "upper_mark_eV": -0.7}, "Np 5f": {"electrons_per_atom": 4.1, "centre_eV": -0.93, "lower_mark_eV": -2.2, "upper_mark_eV": -0.3}, "Tc 4d": {"electrons_per_atom": 6.2, "centre_eV": -2.51, "lower_mark_eV": -5.3, "upper_mark_eV": -0.6}, "Si 3p": {"electrons_per_atom": 2.6, "centre_eV": -3.43, "lower_mark_eV": -6.1, "upper_mark_eV": -1.2}}, "states_at_the_fermi_level_per_eV_per_atom": 0.55, "mean_states_per_eV_per_atom_in_ranges_from_the_fermi_level": {"−1.5 to 0 eV": 1.12, "−0.3 to 0 eV": 0.69, "0 to 0.3 eV": 0.62, "0 to 1.5 eV": 0.85}, "shares_at_the_fermi_level_percent": {"Tc 4d": 41, "Np 5f": 31, "Np 6d": 12, "Si 3p": 10, "the rest": 5}, "states_at_the_fermi_level_per_eV_per_atom_of_its_element": {"Np 6d": 0.29, "Np 5f": 0.77, "Tc 4d": 0.68, "Si 3p": 0.13}}, "structure": {"cell": {"a": 6.812, "b": 8.1, "c": 5.65, "beta": 103.63}, "sites": [["Np", "4e", 0.2488, 0.0634, 0.5725], ["Tc", "2a", 0, 0, 0], ["Tc", "4e", 0.385, 0.7076, 0.6144], ["Si", "4e", 0.0842, 0.7485, 0.7781], ["Si", "4e", 0.3803, 0.091, 0.1144]], "relaxed_in": "r²SCAN", "starting_structure": "a calculated one from the Materials Project"}, "ground_state": {"method": "r²SCAN", "program": "our DFT code", "energy_above_hull_meV_per_atom": 0, "magnetic_order": "ferromagnetic"}, "notes_on_the_results": {"notes": ["Within 1.5 eV of the Fermi level the density of states, per eV and atom and averaged over about 0.1 eV, is highest (1.56) at +1.40 eV. Within 1.5 eV of the Fermi level it is lowest (0.44) at +0.65 eV."]}, "run_times": {"this_property": ["Our DFT code, r²SCAN single point with density of states (18 atoms, 210 k-points, 960-point k-mesh for the density of states, spin-polarised): 6.5 min on 16 vCPUs (Intel Xeon)."]}}